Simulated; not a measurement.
{"formula": "LiPtInO4", "space_group": "Imma", "property": "spin–orbit splittings at the band edges", "method": {"name": "r²SCAN with spin–orbit coupling", "program": "dft", "known_error": "In our tests on 11 semiconductors with no atom heavier than tellurium, r²SCAN's split-off energies were typically 5% under the measured ones (in Carrier and Wei, arXiv:cond-mat/0403409), while its gaps are usually too narrow, and its spin splittings have had only one test against measurement (Sakano et al., arXiv:1205.3005)."}, "notes": ["The bands, and so the gap, were made self-consistent with spin–orbit coupling, with no atom moved.", "The crystal has an inversion, which with time reversal keeps every level twofold, so no band's spins are split.", "Coordinates of k are in the reciprocal axes of the conventional cell.", "The remaining notes are on the crystal's structure and ground state.", "The gap of an oxide of Zn, Cd, In or tetravalent Sn in r²SCAN is often half the real one."], "structure": {"cell": {"a": 6.157, "b": 6.366, "c": 8.849}, "sites": [["Li", "4e", 0, 0.25, 0.5984], ["Pt", "4c", 0.25, 0.25, 0.25], ["In", "4a", 0, 0, 0], ["O", "8h", 0, 0.04, 0.2475], ["O", "8i", 0.2357, 0.25, 0.0203]], "relaxed_in": "r²SCAN", "starting_structure": "a calculated one from the Alexandria database"}, "values": {"r²SCAN_gap_without_the_coupling_eV": 2.06, "r²SCAN_gap_with_the_coupling_eV": 2.05, "valence_top_at": "zone-boundary point k = (0, 0, 1)", "conduction_bottom_at": "zone-boundary point k = (0, 0, 1)", "valence_spin_splitting_meV": 0, "valence_spin_splitting_coefficient_α_eV_Å": 0, "conduction_spin_splitting_meV": 0, "conduction_spin_splitting_coefficient_α_eV_Å": 0}, "ground_state": {"method": "r²SCAN", "program": "dft", "energy_above_hull_meV_per_atom": 47, "magnetic_order": "none"}, "notes_on_the_results": {"notes": ["Without the coupling, the valence edge at the zone-boundary point k = (0, 0, 1) has three levels within 605 meV. With it, the second pair of levels there lies 221 meV lower than the first, and the third 792 meV lower. The closest fit to one threefold level has a split-off energy of 487 meV. That doesn't count as a value, since levels so far apart may be unrelated, and fit by chance.", "Without the coupling, the conduction edge isn't a threefold level that lies clear of the other bands, so it gets no split-off energy."]}, "run_times": {"this_property": ["r²SCAN+SOC single point with band energies (14 atoms, 4×4×4 k-mesh, with a search for the band edges over many further k-points): 10 s on 16 vCPUs (AMD EPYC)."]}}